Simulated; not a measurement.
{"formula": "Rb2K2HgSb2", "space_group": "R-3m", "property": "phonon spectrum", "method": {"name": "harmonic phonons by finite displacements in r²SCAN+rVV10", "program": "The DFT code for the forces and phonopy 4.13 for the interpolation, with our own scripts for the force constants and sums", "known_error": "In our tests of r²SCAN on insulators without moments, the highest optical frequency at Γ, without any longitudinal shift, was typically 1.3% from the measured one (91 crystals) and the entropy at 298 K 1.2% (62), with nine in ten within about 6 and 4%, but one soft polar mode was 30% too low."}, "notes": ["The force constants are from frozen waves at 4 distinct wavevectors, on a superlattice that is at least 12 Å across.", "The LO–TO splitting is from Born charges and ε∞ found by perturbation theory with r²SCAN.", "The optical frequencies at Γ are without the shift of the longitudinal modes.", "The sums over the modes are given whether or not the crystal survives to each temperature, and leave out anharmonicity and thermal expansion.", "An instability between the calculated wavevectors could be missed, as could a weak one to a uniform strain.", "The Debye temperature is that of a Debye spectrum with the same mean frequency, and can lie far from the usual one, which rests on the sound waves.", "The dispersion's lines are in the reciprocal axes of the conventional cell, and run from Γ up to the wave that doubles the primitive cell. A point with * is interpolated, which is least sure for the lowest branches, and can make a real mode imaginary. At ζ = 0 the longitudinal modes have their shift for that direction.", "Wavevectors q are in the reciprocal axes of the conventional cell.", "The values leave out spin–orbit coupling.", "The remaining notes are on the crystal's structure and ground state.", "Without spin–orbit coupling, a narrow gap in r²SCAN+rVV10 of a compound of Sb, Te, Hg or Tl can be too wide as well as too narrow."], "structure": {"cell": {"a": 6.111, "c": 29.489}, "sites": [["Rb", "6c", 0, 0, 0.3818], ["K", "6c", 0, 0, 0.208], ["Hg", "3a", 0, 0, 0], ["Sb", "6c", 0, 0, 0.0902]], "relaxed_in": "r²SCAN+rVV10", "starting_structure": "a calculated one from the Open Quantum Materials Database"}, "values": {"has_imaginary_modes": false, "highest_frequency_cm-1": 201, "optical_frequencies_at_gamma_cm-1": [24, 24, 45, 47, 51, 51, 81, 81, 86, 86, 94, 94, 102, 102, 102, 105, 149, 190], "highest_longitudinal_frequency_at_gamma_cm-1": 201, "frequencies_at_zone_boundary_cm-1": {"q = (0, 0, 3/2)": [16, 16, 16, 16, 35, 47, 50, 51, 51, 82, 82, 85, 85, 93, 93, 98, 104, 104, 104, 158, 199], "q = (1/2, 0, 1/2)": [25, 30, 33, 36, 40, 46, 55, 66, 70, 71, 73, 76, 78, 93, 95, 99, 104, 107, 111, 147, 189], "q = (0, 1/2, 1)": [30, 33, 36, 36, 36, 45, 57, 66, 66, 67, 74, 78, 79, 89, 92, 97, 107, 109, 111, 149, 191]}, "dispersion_cm-1": {"(ζ, 0, 0)": {"ζ = 0": [0, 0, 0, 24, 24, 45, 47, 51, 51, 81, 82, 86, 86, 94, 102, 102, 102, 105, 113, 149, 190], "ζ = 3/8*": [23, 28, 33, 36, 37, 44, 54, 60, 72, 73, 74, 75, 76, 92, 98, 99, 106, 106, 111, 148, 189], "ζ = 3/4*": [24, 27, 28, 35, 38, 39, 50, 53, 63, 74, 76, 81, 82, 94, 96, 97, 106, 106, 111, 151, 194], "ζ = 9/8*": [16, 20, 24, 25, 33, 42, 48, 51, 55, 79, 80, 83, 84, 93, 94, 100, 105, 106, 107, 154, 198], "ζ = 3/2": [30, 33, 36, 36, 36, 45, 57, 66, 66, 67, 74, 78, 79, 89, 92, 97, 107, 109, 111, 149, 191]}, "(ζ, ζ, 0)": {"ζ = 0": [0, 0, 0, 24, 24, 45, 47, 51, 51, 81, 82, 86, 86, 94, 102, 102, 102, 105, 113, 149, 190], "ζ = 1/6*": [19, 25, 34, 35, 35, 41, 50, 57, 66, 75, 75, 76, 81, 95, 98, 99, 106, 109, 110, 148, 189], "ζ = 1/4*": [26, 33, 33, 36, 40, 50, 57, 59, 68, 70, 74, 75, 81, 93, 94, 97, 106, 109, 109, 148, 189], "ζ = 1/3*": [31, 33, 34, 38, 39, 53, 57, 63, 65, 68, 72, 79, 80, 91, 93, 94, 107, 108, 109, 148, 190], "ζ = 1/2": [30, 33, 36, 36, 36, 45, 57, 66, 66, 67, 74, 78, 79, 89, 92, 97, 107, 109, 111, 149, 191]}, "(0, 0, ζ)": {"ζ = 0": [0, 0, 0, 24, 24, 47, 48, 51, 51, 81, 81, 86, 86, 94, 94, 102, 102, 102, 116, 149, 201], "ζ = 3/8*": [4, 4, 13, 23, 23, 47, 48, 51, 51, 81, 81, 86, 86, 94, 94, 102, 102, 102, 114, 150, 201], "ζ = 3/4*": [9, 9, 22, 22, 24, 47, 48, 51, 51, 82, 82, 86, 86, 94, 94, 102, 103, 103, 109, 154, 200], "ζ = 9/8*": [13, 13, 19, 19, 32, 47, 49, 51, 51, 82, 82, 85, 85, 94, 94, 100, 103, 103, 105, 157, 200], "ζ = 3/2": [16, 16, 16, 16, 35, 47, 50, 51, 51, 82, 82, 85, 85, 93, 93, 98, 104, 104, 104, 158, 199]}}, "density_of_states": {"bin_width_cm-1": 20, "percent_of_modes": [1, 23, 13, 20, 18, 15, 0, 5, 0, 5, 0]}, "mean_frequency_cm-1": 78, "mean_frequency_by_element_cm-1": {"Rb": 62, "K": 93, "Hg": 66, "Sb": 85}, "debye_temperature_of_the_mean_frequency_K": 149, "widest_gap_cm-1": 31, "branch_groups": [{"branches": 19, "range_cm-1": [0, 116], "kinetic_energy_percent": {"Rb": 32, "K": 31, "Sb": 24, "Hg": 13}}, {"branches": 1, "range_cm-1": [147, 158], "kinetic_energy_percent": {"Sb": 90}}, {"branches": 1, "range_cm-1": [189, 201], "kinetic_energy_percent": {"Sb": 50, "Hg": 49}}], "zero_point_energy_meV_per_atom": 14.5, "vibrational_free_energy_meV_per_atom": {"50 K": 12, "100 K": 1, "200 K": -37, "298 K": -86, "600 K": -283, "1000 K": -603}, "vibrational_entropy_J_per_K_mol_atoms": {"50 K": 13.6, "100 K": 27.3, "200 K": 43.4, "298 K": 53.2, "600 K": 70.5, "1000 K": 83.2}, "isochoric_heat_capacity_J_per_K_mol_atoms": {"50 K": 16.7, "100 K": 22.1, "200 K": 24.1, "298 K": 24.6, "600 K": 24.9, "1000 K": 24.9}, "isochoric_specific_heat_at_298_K_J_per_g_K": 0.248, "mean_on_site_force_constant_N_per_m": {"Rb": 22, "K": 21, "Hg": 90, "Sb": 70}, "rms_displacement_along_one_axis_at_298_K_Å": {"Rb": 0.205, "K": 0.187, "Hg": 0.165, "Sb": 0.168}, "rms_displacement_along_one_axis_at_0_K_Å": {"Rb": 0.063, "K": 0.072, "Hg": 0.045, "Sb": 0.049}, "rms_displacement_by_axis_at_298_K_Å": {"Rb": {"c": 0.258, "perpendicular to c": 0.173}, "K": {"c": 0.172, "perpendicular to c": 0.195}, "Hg": {"c": 0.149, "perpendicular to c": 0.172}, "Sb": {"c": 0.148, "perpendicular to c": 0.176}}}, "ground_state": {"method": "r²SCAN+rVV10", "program": "dft", "energy_above_hull_meV_per_atom": 0, "magnetic_order": "none"}, "notes_on_the_results": {"notes": ["The zone's boundary is listed only where a wave doubles the cell. The softest mode there has 60% of its kinetic energy on Sb, 22% on Rb and 18% on K, and moves the atoms mostly perpendicular to c."]}, "run_times": {"this_property": ["r²SCAN+rVV10 single point (7 atoms, 128 k-points): 17 s on 4 vCPUs (Intel Xeon).", "r²SCAN+rVV10 single point, 28 runs: from 8 s (7 atoms, 128 k-points) to 60 s (14 atoms, 64 k-points) on 16 vCPUs, summing to 14 min.", "r²SCAN DFPT permittivity and Born charges with their ground state (7 atoms, 108 k-points, further k-points of its own for the field's response): 51 s on 16 vCPUs (Intel Xeon).", "phonopy, phonon spectrum and thermal properties from given force constants (7 atoms): 2 s on 4 vCPUs (AMD EPYC).", "phonopy, phonon density of states from given force constants (7 atoms): 2 s on 4 vCPUs (AMD EPYC).", "phonopy, phonon dispersion from given force constants (7 atoms): 2 s on 4 vCPUs (AMD EPYC).", "Together these used 3.9 vCPU-hours."]}}